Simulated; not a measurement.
{"formula": "Mn2TiSe4", "space_group": "Cm", "property": "band gap", "method": {"name": "HSE06, without phonons or spin–orbit coupling", "program": "dft", "known_error": "In our tests on 44 magnetic insulators of 3d metals, HSE06 missed the measured gap, mostly an edge of absorption, by 0.7 eV on average, and was usually too wide."}, "notes": ["The least direct gap is taken within one spin.", "HSE06 can hold up moments and open a false gap in a compound that is really a metal, as many with one d electron or a mixed valence are.", "Coordinates of k are in the reciprocal axes of the conventional cell.", "The remaining notes are on the crystal's structure and ground state.", "r²SCAN can give a metal moments that are too large, or that the real one lacks, and can choose the wrong order."], "caution": "The crystal's structure or ground state is in some doubt; see the notes after the results.", "structure": {"cell": {"a": 13.765, "b": 3.683, "c": 6.559, "beta": 117.4}, "sites": [["Mn", "2a", 0, 0, 0], ["Mn", "2a", 0.2522, 0, 0.2799], ["Ti", "2a", 0.5146, 0, 0.5604], ["Se", "2a", 0.1387, 0, 0.8118], ["Se", "2a", 0.3826, 0, 0.7194], ["Se", "2a", 0.6239, 0, 0.3075], ["Se", "2a", 0.893, 0, 0.2558]], "relaxed_in": "r²SCAN", "starting_structure": "a calculated one, made by putting other elements into a structure from the Materials Project or the Crystallography Open Database and relaxing it with the learned potential PET-OMat"}, "values": {"band_gap_eV": 0.35, "gap_type": "between opposite spins", "valence_top_at": "zone-boundary point k = (1, 0, 0)", "conduction_bottom_at": "zone-boundary point k = (1, 0, −0.5)", "least_direct_gap_eV": 0.53, "least_direct_gap_at": "zone-boundary point k = (0, 0, 0.5)"}, "ground_state": {"method": "r²SCAN", "program": "dft", "energy_above_hull_meV_per_atom": 47, "band_gap_eV": 0.0, "magnetic_order": "ferrimagnetic"}, "notes_on_the_results": {"notes": ["The valence top is in the spin of the negative moments, and the conduction bottom in the other.", "The remaining notes are on the crystal's structure and ground state.", "Its opposed Mn moments are equal, as in an antiferromagnet, and it counts as ferrimagnetic only because no symmetry relates their sites.", "The ground state's bands, in r²SCAN, touch or overlap only slightly, and that functional can close a real gap."]}, "run_times": {"this_property": ["HSE06 single point with band energies, 2 runs (7 atoms, 108 k-points, spin-polarised): 82 s (bands at 6 k-points) and 85 s (bands at 5 k-points) on 16 vCPUs (AMD EPYC).", "PBEsol+U single point, 2 runs (7 atoms, 16 k-points, spin-polarised): 7 to 11 s each on 4 vCPUs (AMD EPYC).", "PBEsol+U search for the lowest filling of the orbitals (7 atoms, 16 k-points, spin-polarised, light settings): 8 s on 4 vCPUs (AMD EPYC).", "HSE06 single point with band energies (7 atoms, 108 k-points, bands at 6 k-points, spin-polarised): 4.5 min on 16 vCPUs (AMD EPYC).", "Together these used 2.0 vCPU-hours."]}}